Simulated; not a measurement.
{"formula": "La3YNi2", "space_group": "C2/m", "property": "magnetic ground state among collinear orders", "method": {"name": "r²SCAN", "program": "dft", "known_error": "On metals of V to Ni other than oxides and halides in our tests, it told rightly whether a magnet has a net moment or is an antiferromagnet in 82 of 96, made strong magnets' net moments 14% too large on average, and gave moments to 13 of 22 that have no magnetic order. Its competing phases and elements may have used any of our builds. Put on one zero, their energies agreed within 0.13 meV per atom in nine of ten, but about one magnetic run in fifty ended in another state."}, "notes": ["The moments are spins alone, and a site's is that within a sphere whose radius is about 0.4 of its atom's shortest bond.", "A label such as La1 counts that element's sites, in the structure's order."], "caution": "Some of these results are doubtful; see the notes after them.", "values": {"magnetic_order": "ferromagnetic", "kind_of_order_is_decided_in_this_method": false, "net_moment_μB_per_formula_unit": 0.37, "magnetisation_T": 0.026, "site_moments_μB": {"La1": 0.03, "Ni2": 0.04}, "spin_polarisation_at_fermi_level_percent": -3, "list_of_orders": [{"order": "parallel spins", "energy_meV_per_magnetic_atom": 0}, {"order": "no moments", "energy_meV_per_magnetic_atom": 3.7}]}, "structure": {"cell": {"a": 16.721, "b": 4.059, "c": 12.078, "beta": 125.42}, "sites": [["La", "4i", 0.0863, 0, 0.4561], ["La", "4i", 0.092, 0, 0.94], ["La", "4i", 0.3451, 0, 0.7433], ["Y", "4i", 0.3385, 0, 0.2441], ["Ni", "4i", 0.2661, 0, 0.4375], ["Ni", "4i", 0.2669, 0, 0.9488]], "relaxed_in": "r²SCAN", "starting_structure": "a calculated one from the Alexandria database"}, "ground_state": {"method": "r²SCAN", "program": "dft", "energy_above_hull_meV_per_atom": 25}, "notes_on_the_results": {"notes": ["By their coarse meshes of k-points, the list's energies can be several meV off.", "The polarisation is averaged over about 0.1 eV, and is negative since it favours the minority spin.", "The magnetic order is undecided, since the lowest states are too close to rank with confidence. One of them has no moments, and the values are for another. DFT often gives a metal weak moments that the real one lacks, so this one's may not be real.", "This is the lowest state found from 11 collinear starts. The list's distances and energies, per magnetic atom, are from rougher runs with fewer k-points, on the structure relaxed from parallel spins. With the two compared states relaxed and with the full k-points, the best other state lies 2.3 meV per magnetic atom higher. Most of the moment lies outside the spheres of the atoms that count as magnetic, so these energies aren't couplings between those atoms' spins. The atoms that count as magnetic here are 1/3 of the La and all of the Ni."]}}